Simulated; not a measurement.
{"formula": "BaCaCdAs2", "space_group": "Cmc2_1", "property": "band gap under pressure", "method": {"name": "r²SCAN+rVV10, from cells of slightly less and more volume with the shape and atoms relaxed, at 0 K", "program": "dft", "known_error": "In our tests of r²SCAN on nine mostly stiff crystals without moments, the gap's dE/d ln V was on average 1.0 eV from the measured one and its dE/dP 7 meV per GPa, though a soft crystal's error per GPa can be many times that."}, "caution": "The crystal's structure or ground state is in some doubt; see the notes after the results.", "values": {"gap_slope_with_pressure_meV_per_GPa": -37.4, "gap_slope_with_log_volume_eV": 1.72, "least_direct_gap_slope_with_log_volume_eV": -1.42, "hydrostatic_bulk_modulus_GPa": 46.1}, "structure": {"cell": {"a": 4.441, "b": 17.772, "c": 7.095}, "sites": [["Ba", "4a", 0, 0.1981, 0], ["Ca", "4a", 0, 0.026, 0.3092], ["Cd", "4a", 0, 0.4051, 0.1398], ["As", "4a", 0, 0.1673, 0.5283], ["As", "4a", 0, 0.4442, 0.5208]], "relaxed_in": "r²SCAN+rVV10", "starting_structure": "a calculated one, made by putting other elements into a structure from the Materials Project or the Crystallography Open Database and relaxing it with the learned potential PET-OMat"}, "ground_state": {"method": "r²SCAN+rVV10", "program": "dft", "energy_above_hull_meV_per_atom": 0, "band_gap_eV": 1.05, "magnetic_order": "none"}, "notes_on_the_results": {"notes": ["With 2% less and more volume (steps of 0.02 in ln V), and the shape and atoms relaxed, the pressure changes by +0.97 and −0.88 GPa, which is a bulk modulus of 46.1 GPa. Each 1% of volume changes a by 0.23%, b by 0.28% and c by 0.49%.", "The r²SCAN+rVV10 gap changes by −34 meV when squeezed and by +35 meV when stretched, so dE/d ln V is 1.72 eV and dE/dP is −37.4 meV per GPa.", "The least direct gap changes by +25 meV when squeezed and by −31 meV when stretched, so its dE/d ln V is −1.42 eV and its dE/dP is 30.7 meV per GPa.", "The remaining notes are on the crystal's structure and ground state.", "At its size, the gap in r²SCAN+rVV10 is typically 20 to 40% too narrow, by our tests, and can be under half the real one."]}, "run_times": {"this_property": ["r²SCAN+rVV10 relaxation in a fixed cell, 8 runs (10 atoms, 160 k-points): from 9 s (1 step) to 31 s (4 steps) on 16 vCPUs (Intel Xeon), summing to 2.7 min.", "r²SCAN+rVV10 single point with band energies, 3 runs (10 atoms, 36 k-points, bands at 33 k-points): 27 to 31 s each on 4 vCPUs (Intel Xeon), summing to 87 s.", "Together these used 49 vCPU-minutes."]}}